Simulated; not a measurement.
{"film": "amorphous In–Zn oxide (In:Zn = 1:2)", "defect": "one added H", "method": "Plane-wave PAW DFT in VASP 6.6.1, with the potentials In_d, Ga_d_GW, Zn, O and H, at 450 eV, in a periodic amorphous cell of about 72 metal atoms, made self-consistent at the one k-point (¼, ¼, ¼). Each run begins with a rough one in PBEsol, which in a charged cell gives a BRMIX warning, as it starts from neutral atoms. Every run is a single point at a structure that r²SCAN relaxed in our DFT code, in a cell that a learned potential had quenched. A defect's structure is a minimum from a search about one site. It needn't be the lowest there, nor its charge the stable one. The cell has one defect for about 100 O, and a uniform background cancels any charge. Its O are matched to the perfect film's by the least movement, which also names any vacant site, and a distance from the defect is from the nearest of that site and its H. The O K edge is the absorption of X-rays by one O's 1s electron, in the dipole approximation, as the mean of three polarisations. The cell is made self-consistent, without spin, with a whole 1s electron or half of one taken from that O and from the cell, in the meta-GGA r²SCAN or LAK. With that density held, the empty levels are found at four special k-points. A line's energy is its level, plus the cost in total energy of the whole hole in the same functional, plus one constant for each method, which puts crystalline ZnO's highest peak at 537.6 eV, the median of seven published spectra, which span 1.1 eV. Lines are Gaussians, 1 eV wide at half height, and there are no vibrations or excitations of a second electron. Everything is for 528 to 548 eV. The edge is where the cross-section first reaches 0.25 Mb, the mean energy is weighted by it, and a peak is a maximum that stands out by 3% of the highest. An initial-state shift is the depth of r²SCAN's 1s level with no hole, less the mean in the perfect cell. For that, the levels of the half of the atoms that lie furthest from the defect are aligned with the perfect cell's. The O is the hydroxyl's, or at a vacancy the one within 4 Å whose level the vacancy changes most, up or down. It's compared with the O at the same site of the perfect film. A film's spectrum would be the mean over all its O. The initial-state shifts aren't corrected for the charged defect's periodic images or background. In, Ga and Zn count as bonded to O within 2.65, 2.35 and 2.5 Å, and to H within 2.45, 2.2 and 2.25, and H to O within 1.3.", "film's_making": "The film is modelled by 7 cubic, periodic and stoichiometric cells of 156 atoms, with no surface and no hydrogen of their own. A learned potential cooled each from a melt, at 10 K/ps from 1,900 to 700 K, at no pressure. 1 more of this film's cells was dropped for beginning to crystallise. r²SCAN relaxed the cells to zero pressure, though a cube keeps a shear stress of about 1 GPa, and aged them: it put a vacancy (neutral, and +2) or a proton at each O, or a hydride beside each metal atom, relaxed, undid that and relaxed again, and kept any form that was over 0.04 eV lower with no O–O or metal–metal bond. A wider search can still find lower ones. A sputtered or ALD film isn't made so, and its structure may differ.", "known_errors": "At three sites in r²SCAN with a whole hole, a 3×3×3 mesh in place of the four k-points changed the cross-section by 1% on average, and moved the edge and peaks by at most 0.1 eV, though a faint peak can come or go. No larger cell was tried, and no second code has repeated a spectrum.", "lab_check": "Six measured peaks of crystalline β-Ga₂O₃, In₂O₃ and Mg(OH)₂ were compared with our nearest ones. On the scale that we had fixed beforehand, from the highest peaks of ZnO and MgO, r²SCAN's with a whole hole were 1.0 eV off on average, or 30% of the peaks' spacing, which misses our bar of 15%. That matched different peaks of MgO, so after seeing the spectra we set the scale here on ZnO alone. On it the miss is 0.5 eV (15%) with a whole hole in either functional, which is no fresh test. Half a hole does as well on the oxides, but gives no separate first peak in the hydroxide. The heights weren't checked, and we found no measured spectrum of a film like these or of a defect.", "series": "O K edges: added H atoms in amorphous In–Zn oxide (In:Zn = 1:2)", "cell": {"name": "cell 2, site 96", "atoms_with_no_defect": "In24 Zn48 O84", "side_Å": 12.53, "film's_density_g/cm³": 6.17}, "charge": "+1", "hydrogen_is": "a hydroxyl", "atoms_within_4_Å_of_the_defect_or_described_below,_by_their_numbers_in_this_cell,_xyz_in_Å": "H 156: 0.00 0.00 0.00; O 105: -0.83 -0.50 -0.28; O 98: 1.27 0.82 0.46; Zn 49: -0.05 -2.12 -1.20; Zn 53: 0.80 2.31 -0.73; Zn 42: 0.54 1.24 2.20; In 18: -2.53 0.37 0.72; O 132: 0.13 1.55 -2.34; In 6: -1.68 0.54 -2.19; O 96: -1.47 1.42 2.16; O 141: -2.30 2.07 -0.61; O 118: -0.41 -1.19 -2.93; In 14: 3.18 0.46 -0.25; Zn 56: 0.15 -2.65 2.04; O 150: -0.44 -3.36 0.35; Zn 60: 1.18 -0.03 -3.24; O 142: 1.77 -2.88 -1.12; O 117: 2.92 -0.18 -2.28; O 119: -3.17 -1.56 1.40; O 123: -0.05 3.80 0.23; O 134: 2.04 -2.44 2.21; Zn 50: -2.40 -3.08 0.45", "about_this_form": ["A wider search in r²SCAN has since found a lower form at this site and charge."], "O": "atom 105", "is": "a hydroxyl's O", "neighbours_(and_how_many_O_each_metal_has)": "Zn at 2.02 Å (4 O), In at 2.16 Å (5 O), In at 2.34 Å (6 O); H at 1.010 Å", "from_the_defect_Å": 1.01, "in_the_perfect_film": "Zn at 1.92 Å (4 O), In at 2.08 Å (5 O), Zn at 2.14 Å (4 O), In at 2.20 Å (6 O)", "moved_from_there_Å": 0.51, "initial-state_shift_in_r²SCAN_eV": 0.89, "of_which_the_change_from_the_perfect_film_eV": 1.04, "absorption_in_the_perfect_film": {"cross-section_in_Mb_at_every_0.5_eV_from_528_eV": {"r²SCAN, whole hole": "0.00 0.00 0.00 0.00 0.01 0.03 0.09 0.22 0.37 0.53 0.73 0.98 0.99 0.74 0.63 0.69 0.79 0.77 0.66 0.58 0.63 0.71 0.72 0.64 0.57 0.51 0.47 0.48 0.49 0.53 0.57 0.55 0.46 0.36 0.32 0.33 0.33 0.31 0.29 0.30 0.34", "r²SCAN, half a hole": "0.00 0.00 0.00 0.01 0.03 0.08 0.17 0.27 0.37 0.51 0.76 0.98 0.93 0.76 0.71 0.81 0.93 0.89 0.77 0.75 0.80 0.84 0.81 0.76 0.71 0.66 0.63 0.58 0.58 0.65 0.71 0.66 0.53 0.45 0.43 0.42 0.38 0.34 0.34 0.38 0.42", "LAK, whole hole": "0.00 0.00 0.00 0.00 0.01 0.03 0.11 0.24 0.39 0.54 0.75 0.97 0.93 0.70 0.61 0.68 0.76 0.73 0.62 0.57 0.61 0.69 0.69 0.61 0.55 0.50 0.47 0.48 0.49 0.52 0.55 0.52 0.44 0.35 0.31 0.31 0.32 0.30 0.29 0.30 0.34"}, "peaks_in_eV_(and_Mb)": {"r²SCAN, whole hole": "533.7 (1.04), 536.2 (0.80), 538.7 (0.73), 543.1 (0.58)", "r²SCAN, half a hole": "533.6 (1.00), 536.1 (0.94), 538.5 (0.84), 543.0 (0.71)", "LAK, whole hole": "533.7 (1.00), 536.1 (0.77), 538.7 (0.70), 543.0 (0.55)"}, "edge_eV": {"r²SCAN, whole hole": 531.6, "r²SCAN, half a hole": 531.42, "LAK, whole hole": 531.52}, "mean_energy_eV": {"r²SCAN, whole hole": 538.58, "r²SCAN, half a hole": 538.79, "LAK, whole hole": 538.54}}, "absorption_with_the_defect": {"cross-section_in_Mb_at_every_0.5_eV_from_528_eV": {"r²SCAN, whole hole": "0.00 0.00 0.00 0.00 0.00 0.00 0.00 0.00 0.02 0.08 0.21 0.37 0.49 0.62 0.73 0.75 0.69 0.63 0.67 0.76 0.78 0.83 1.16 1.58 1.59 1.25 0.87 0.63 0.52 0.46 0.44 0.44 0.43 0.42 0.39 0.35 0.34 0.32 0.31 0.32 0.32", "r²SCAN, half a hole": "0.00 0.00 0.00 0.00 0.00 0.00 0.00 0.02 0.07 0.15 0.25 0.35 0.46 0.59 0.68 0.68 0.62 0.60 0.64 0.75 0.77 0.68 0.68 0.81 1.08 1.47 1.66 1.49 1.13 0.86 0.73 0.64 0.58 0.55 0.51 0.46 0.43 0.41 0.41 0.40 0.37", "LAK, whole hole": "0.00 0.00 0.00 0.00 0.00 0.00 0.00 0.00 0.02 0.07 0.20 0.36 0.48 0.59 0.71 0.75 0.72 0.64 0.64 0.73 0.77 0.82 1.15 1.58 1.55 1.18 0.85 0.63 0.52 0.46 0.44 0.44 0.44 0.42 0.39 0.36 0.33 0.32 0.31 0.31 0.32"}, "peaks_in_eV_(and_Mb)": {"r²SCAN, whole hole": "535.3 (0.76), 539.7 (1.65)", "r²SCAN, half a hole": "535.2 (0.69), 537.8 (0.78), 541.0 (1.66)", "LAK, whole hole": "535.5 (0.75), 539.7 (1.63)"}, "edge_eV": {"r²SCAN, whole hole": 533.11, "r²SCAN, half a hole": 532.99, "LAK, whole hole": 533.16}, "mean_energy_eV": {"r²SCAN, whole hole": 539.66, "r²SCAN, half a hole": 540.26, "LAK, whole hole": 539.68}}, "change_from_the_perfect_film_eV": {"edge": {"r²SCAN, whole hole": 1.51, "r²SCAN, half a hole": 1.57, "LAK, whole hole": 1.64}, "mean energy": {"r²SCAN, whole hole": 1.08, "r²SCAN, half a hole": 1.47, "LAK, whole hole": 1.14}}, "run_times": ["r²SCAN ground state, with core levels and field gradients, in VASP, 2 runs (156 to 157 atoms): 508 to 564 s each on 16 vCPUs (AMD EPYC).", "r²SCAN single point with a core hole, and its absorption at that density, in VASP, 2 runs (156 to 157 atoms): 1,878 to 2,385 s each on 16 vCPUs (AMD EPYC).", "r²SCAN single point with half a core hole, and its absorption at that density, in VASP, 2 runs (156 to 157 atoms): 1,293 to 1,696 s each on 16 vCPUs (AMD EPYC).", "LAK single point with a core hole, and its absorption at that density, in VASP, 2 runs (156 to 157 atoms): 1,969 to 2,360 s each on 16 vCPUs (AMD EPYC, Intel Xeon).", "LAK ground state, with core levels and field gradients, in VASP, 2 runs (156 to 157 atoms): 682 to 753 s each on 16 vCPUs (AMD EPYC, Intel Xeon)."]}